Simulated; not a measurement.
{"formula": "Ti2V2Ir", "space_group": "I4/mmm", "property": "magnetic moments under pressure", "method": {"name": "r²SCAN, from cells of slightly less and more volume with the shape and atoms relaxed, at 0 K", "program": "dft", "known_error": "In our tests of r²SCAN on three strongly magnetic metals, the net moment's fall with pressure was within 12% of the measured one in two of them, but three times too small in YFe₂, and in 29 crystals whose d ln m/d ln V was 1 or more, another meta-GGA found no magnetic order in half, and typically differed by a factor of two in the rest."}, "notes": ["The values leave out spin–orbit coupling."], "caution": "Some of these results are doubtful; see the notes after them.", "structure": {"cell": {"a": 3.076, "c": 15.436}, "sites": [["Ti", "4e", 0, 0, 0.3975], ["V", "4e", 0, 0, 0.206], ["Ir", "2a", 0, 0, 0]], "relaxed_in": "r²SCAN", "starting_structure": "a calculated one from the Alexandria database"}, "values": {"log_moment_slope_with_log_volume": 9.04, "hydrostatic_bulk_modulus_GPa": 161}, "ground_state": {"method": "r²SCAN", "program": "dft", "energy_above_hull_meV_per_atom": 54, "magnetic_order": "antiferromagnetic"}, "notes_on_the_results": {"notes": ["With 2% less and more volume (steps of 0.02 in ln V), and the shape and atoms relaxed, in the same magnetic order, the pressure changes by +3.33 and −3.10 GPa, which is a bulk modulus of 161 GPa. Each 1% of volume changes a by 0.33% and c by 0.34%.", "The integral of the spin density's size, which is 0.48 μB per atom, changes by −19.47% when squeezed and by +16.68% when stretched, so d ln m/d ln V is 9.04.", "Its elastic constants didn't settle whether the structure is mechanically stable, and these results are for it with its symmetry kept.", "The remaining notes are on the crystal's structure and ground state.", "DFT often gives a metal weak moments that the real one lacks, so this one's may not be real.", "In its magnetic order, a distortion strains the crystal by up to 0.6%, which is averaged out in the structure that is given."]}, "run_times": {"this_property": ["r²SCAN relaxation in a fixed cell, 8 runs (10 atoms, 576 k-points, spin-polarised): from 49 s to 89 s (both of those: 3 steps) on 16 vCPUs (Intel Xeon), summing to 10 min."]}}